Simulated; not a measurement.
{"material": "amorphous As₃₃Ga₁₂Se₃₁Te₂₄", "nominal_atomic_percent": {"As": 33.0, "Ga": 12.0, "Se": 31.0, "Te": 24.0}, "how_its_cells_were_made": "A learned potential (a NEP) cooled 6 melts of about 100 atoms (starting temperature 1200 K) at 0.7 K/ps, under 0.3 GPa, and another, PET-MAD, annealed them. VASP, in r²SCAN+rVV10 without spin, then relaxed each glass's atoms and volume at 0 K. The melts were cooled under a load, which was chosen to bring six trial glasses near their measured densities. So fast a quench leaves more disorder than a real glass has, and the composition may really crystallise or unmix.", "cell": "Number 1 of 6. One cell's values scatter about the glass's.", "atoms_in_the_cell": {"As": 32, "Ga": 12, "Se": 30, "Te": 23}, "structure": {"method": "A learned potential's quench, last relaxed in r²SCAN+rVV10 by our DFT code.", "cubic_cell_side_angstrom": 14.267, "positions_angstrom": {"As": [[2.67, 3.92, 13.84], [11.45, 4.89, 5.62], [1.86, 9.08, 5.68], [4.4, 5.99, 5.18], [1.18, 13.62, 4.43], [14.18, 8.9, 0.99], [7.63, 1.55, 11.21], [1.29, 1.13, 7.56], [4.31, 9.51, 5.38], [0.55, 1.65, 5.25], [13.68, 12.78, 1.54], [0.3, 6.41, 0.79], [8.68, 12.06, 1.62], [2.08, 8.37, 3.33], [9.92, 1.72, 3.02], [6.21, 12.04, 0.92], [0.31, 1.68, 13.88], [4.64, 12.07, 11.94], [10.28, 4.87, 1.97], [2.58, 3.02, 11.47], [12.92, 3.63, 7.18], [7.25, 1.04, 7.7], [12.32, 1.71, 2.34], [9.02, 9.65, 2.06], [0.12, 2.62, 11.61], [5.08, 4.44, 2.41], [4.45, 7.82, 3.57], [8.09, 2.89, 9.18], [1.64, 11.67, 1.75], [6.91, 13.92, 9.71], [12.11, 11.06, 9.79], [1.7, 14.12, 12.92]], "Ga": [[10.95, 6.15, 9.04], [6.55, 5.41, 13.44], [7.26, 5.95, 10.44], [9.15, 6.8, 13.78], [8.86, 11.7, 7.69], [6.41, 9.08, 12.6], [0.89, 6.13, 11.37], [6.56, 11.7, 5.03], [12.03, 11.05, 0.92], [7.98, 5.2, 4.83], [10.12, 0.2, 13.57], [9.65, 8.69, 10.52]], "Se": [[8.55, 7.25, 8.89], [9.86, 0.61, 11.25], [9.66, 11.11, 10.02], [12.09, 1.65, 14.15], [10.12, 12.05, 13.9], [13.34, 12.46, 3.95], [12.54, 4.06, 2.61], [6.48, 6.52, 6.2], [11.26, 6.48, 0.49], [11.24, 10.0, 2.9], [5.49, 6.94, 11.85], [6.05, 10.5, 10.68], [5.47, 9.82, 0.4], [1.85, 9.95, 0.0], [6.53, 11.54, 7.44], [10.28, 10.54, 6.19], [6.48, 13.16, 13.08], [8.64, 4.92, 12.2], [2.44, 4.89, 10.05], [9.67, 6.49, 3.66], [2.9, 13.38, 0.6], [12.62, 9.4, 13.52], [6.8, 3.41, 3.64], [4.29, 11.55, 4.17], [13.49, 4.72, 12.34], [7.35, 6.49, 1.08], [0.96, 6.27, 3.11], [8.81, 8.97, 12.78], [11.58, 7.4, 10.96], [9.34, 4.01, 6.42]], "Te": [[2.58, 6.57, 13.64], [12.38, 1.27, 6.07], [9.64, 14.25, 7.68], [4.44, 8.76, 8.62], [11.5, 3.58, 9.35], [4.31, 13.87, 10.07], [4.04, 1.12, 4.72], [3.71, 2.21, 7.22], [2.94, 3.04, 3.15], [12.43, 11.53, 7.23], [0.14, 12.07, 12.46], [7.77, 9.47, 4.35], [12.03, 7.09, 6.9], [2.76, 9.38, 10.78], [12.97, 13.47, 10.47], [2.67, 7.04, 7.14], [5.79, 4.09, 9.44], [5.22, 3.25, 14.16], [8.46, 1.39, 0.88], [0.29, 8.37, 10.25], [9.9, 13.62, 4.3], [7.2, 14.08, 4.26], [1.75, 12.89, 6.88]]}}, "density": {"method": "The volume that VASP's r²SCAN+rVV10 gave after the learned potential's quench.", "known_error": "It was about 4% under the measured density in 32 chalcogenide glasses and films.", "g_per_cm3": 4.88}, "thermal_conductivity": {"method": "Calculated by the harmonic theory of Allen and Feldman, in r²SCAN+rVV10 without spin, by our plane-wave PAW DFT code. That relaxed the cell's atoms again at its volume, to 0.003 eV/Å, and found its force constants by perturbation theory, at 420 eV and Γ. They were interpolated to 4×4×4 wavevectors. The long-ranged forces of the Born charges are left out in this cell, where the filled and empty levels at that k-point, which may be a defect's, lie within 0.5 eV, and the levels there are smeared by 0.05 eV. A mode's diffusivity sums its couplings to the others by the heat flux, and we gave that sum's delta function a Gaussian's standard deviation of 0.39 meV, which is four spacings of the lower half of the modes. The modes have Bose–Einstein statistics, and the structure is frozen at every temperature. Anharmonicity, the long free paths of sound waves, any electrons' heat and a film's interfaces are left out.", "known_error": "It usually reads low, and it failed its check on changes. For about 35 chalcogenide glasses and films at room temperature, it gave a median of about 0.75 of the measured value, and 0.6 to 1.15 for eight in ten. Most bulk selenides read about 0.7, as did Ge₂Sb₂Te₅, the best-measured film, while one laboratory's films and two Te-rich glasses mostly read high. It followed the changes among bulk Ge–Ga–Se glasses, but among like tellurides it did worse than assuming none. Other temperatures are unchecked, and many such glasses soften or crystallise below 600 K.", "at_300_k_w_per_m_k": 0.135, "along_x_y_and_z_at_300_k_w_per_m_k": [0.13, 0.136, 0.14], "by_temperature_w_per_m_k": {"100 K": 0.124, "150 K": 0.131, "200 K": 0.133, "250 K": 0.134, "300 K": 0.135, "400 K": 0.136, "500 K": 0.136, "600 K": 0.137}}, "run_times": ["r²SCAN+rVV10 relaxation, perturbation theory and Allen–Feldman sums in our DFT code (97 atoms): 3,657 s on 16 vCPUs (AMD EPYC)."]}